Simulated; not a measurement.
{"formula": "LaRhO3", "space_group": "Pnma", "property": "the gap in a hybrid made for molecules, with unscreened exchange at long range", "method": {"name": "a long-range corrected hybrid, starting from the crystal as relaxed in r²SCAN", "program": "dft", "settings": {"hybrid": "CAM-B3LYP"}, "run_in": "CAM-B3LYP", "as_run": ["The DFT code calculated the crystal as relaxed in r²SCAN, with no atom moved, in CAM-B3LYP, which has 19% exact exchange at short range and 65% at long range, with parameters fitted to molecules."], "in_general": "CAM-B3LYP (Yanai et al., 2004) and LC-ωPBE (Vydrov and Scuseria, 2006) lack a crystal's screening. Spin–orbit coupling and zero-point motion are left out. Allowing for those, in our tests CAM-B3LYP's gaps were 1 to 3 eV too wide in semiconductors and main-group oxides, and LC-ωPBE's 4 to 5, reaching 5 and 7 with partly filled d shells. CAM-B3LYP was within about 1 eV in alkali halides and alkaline-earth fluorides. The DFT code gives the levels and the moments. Our own scripts find the band edges, taking levels between the k-mesh's points from a like hybrid of shorter range."}, "notes": ["The DFT code calculated the crystal as relaxed in r²SCAN, with no atom moved, in CAM-B3LYP, which has 19% exact exchange at short range and 65% at long range, with parameters fitted to molecules."], "values": {"band_gap_by_CAM-B3LYP_in_eV": 5.41}, "structure": {"cell": {"a": 5.751, "b": 7.904, "c": 5.516}, "sites": [["La", "4c", 0.0616, 0.25, 0.4843], ["Rh", "4a", 0, 0, 0], ["O", "4c", 0.4759, 0.25, 0.5966], ["O", "8d", 0.2004, 0.5493, 0.6951]], "relaxed_in": "r²SCAN", "starting_structure": "a measured one from the Crystallography Open Database"}, "notes_on_the_results": {"notes": ["Band gap (CAM-B3LYP): 5.41 eV, direct, at Γ. r²SCAN's own gap is 0.84 eV, and direct."]}, "run_times": {"this_calculation": ["CAM-B3LYP single point (20 atoms, 64 k-points): 3.4 min on 16 vCPUs (Intel Xeon).", "The DFT code, double-range-separated hybrid single point with band energies (20 atoms, 64 k-points, bands at 1 k-point): 2.7 min on 16 vCPUs (AMD EPYC).", "Together these used 98 vCPU-minutes."]}}